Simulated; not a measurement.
{"material": "amorphous SiO₂/largely crystalline HfO₂ with an oxide layer of 75% C and 25% La", "family": "dipole layers between amorphous silica and largely crystalline hafnia", "design": {"dopant": "La", "codopant": "C", "share": 75}, "added_cations_1e14_per_cm2": {"C": 5.44, "La": 1.81}, "method": "Learned potentials made this structure. NEP89 quenched the two films, and PET-MAD relaxed them, and then, with every mass set to 25 u, melted the middle of the stack at 5000 K, held it at 3200 K for 4.5 ps, cooled it to 1400 K in 9 ps and then to 100 K, and relaxed it. r²SCAN at 500 eV (PAW, Γ point, dipole correction) then relaxed it for up to 12 steps, towards 0.12 eV/Å. Atoms tagged 0 stayed where the potentials put them, and those tagged 2 moved as one body. The undoped stacks' and crystalline oxides' values were calculated beforehand in the DFT code, with the same PAW files. A threshold shift is the vacuum step of a blank, which is the same stack with a layer of HfO₂, less this stack's. In trials with C alone, no chain of bonds joined the silica to the hafnia in 12 of 16 cells. The shift of such a cell is that of two separate faces with the oxide between them, and not of a bonded gate stack. About half of the carbon was free CO₂.", "check_against_measurements": "This method missed its check: for six elements, differences between mean shifts were 0.32 V off, where 0.25 was allowed and predicting no change gives 0.44. That supports a large change's direction, and not its size. The other quantities are unchecked.", "limits": "There is no silicon channel, gate metal or fixed charge, and the layer was put at the interface by hand. The potentials have no explicit long-range electrostatics. PET-MAD's energies favour large dipoles more than r²SCAN's do, so it probably exaggerates differences between layers. The slab's free faces can set its gap. The melt's height is fixed by an assumed volume for each oxide, which the added thickness mostly repeats.", "note": "This is one small glass. Its step scatters from glass to glass by 0.6 to 1.2 V, depending on the layer, so only the mean of many is a prediction. A state's shares are as the DFT code divides it among the atoms, and another division would give other shares.", "zero_of_the_shifts": "The blank only adds HfO₂ to HfO₂, which should shift nothing, yet its vacuum step lies 0.26 ± 0.05 V from that of the stack with no layer, for an unknown cause. So the zero of these shifts is unsure by about that much, and those from the blank were mostly more negative than the measured ones.", "left_out_of_the_mean_because": "the gap was under 0.2 eV", "r2SCAN": {"vacuum_step_hafnia_less_silica_eV": 3.657, "slab_gap_eV": 0.043, "highest_filled_state_shares": {"O": 0.94, "Si": 0.0, "Hf": 0.04, "La": 0.02, "C": 0.0}, "lowest_empty_state_shares": {"O": 0.67, "Si": 0.33, "Hf": 0.0, "La": 0.0, "C": 0.0}, "threshold_shift_V": -5.28, "largest_force_left_eV_per_angstrom": 1.52, "dopants": {"C": {"effective_coordination_number": 2.4, "oxygen_bond_angstrom": 1.22, "share_of_its_oxygens_on_Si": 0.07, "share_of_its_oxygens_on_Hf": 0.33}, "La": {"effective_coordination_number": 6.27, "oxygen_bond_angstrom": 2.465, "share_of_its_oxygens_on_Si": 0.0, "share_of_its_oxygens_on_Hf": 0.93}}, "Si_O_Si_bridges": 47, "oxygens_on_one_Si": 1, "O_O_bonds": 0}, "structure_from_the_learned_potentials": {"cell_angstrom": [10.5, 10.5, 30.0], "elements": "O Si O Si O O O Si Si Si Si O O O O O O O Si O O O O O O O O Si Si O O O Si Si Si Si O O O O O Si O Si Si O O Si O O O Si Si Si O O Si O O O O O O O O O O Si Si O O Si O O O O Hf O Hf O Hf O O O O O O O Hf O O O O Hf O Hf Hf Hf Hf Hf O O O O O O O O Hf Hf O O O O O O O O Hf Hf O O Hf O Hf O O Hf O Hf O Hf O O Hf O Hf O Hf Hf O Hf O O O O La O O O C C O O O O O La C C O O C O O C O", "tags": "11100011011101111000110011011101001011001111000111100000000100000100000112211211111112122112122122112222121111211122211212222222211211212212112211111111111111111111111", "positions_angstrom": [[8.339, 5.689, 12.033], [3.322, 2.27, 12.062], [6.395, 2.343, 9.929], [8.991, 2.382, 6.316], [5.299, 9.043, 7.215], [9.316, 6.219, 5.23], [2.329, 1.38, 12.939], [8.831, 0.907, 11.502], [4.609, 7.704, 7.798], [2.082, 4.877, 11.287], [6.306, 2.427, 11.577], [1.004, 9.75, 12.037], [9.418, 9.768, 7.577], [10.233, 1.53, 12.049], [7.162, 5.279, 9.729], [2.935, 6.283, 11.215], [4.38, 5.132, 9.454], [3.86, 3.095, 8.103], [1.38, 1.75, 6.675], [6.755, 5.609, 5.222], [2.939, 3.832, 12.188], [4.512, 7.701, 9.426], [10.026, 8.776, 5.229], [5.055, 3.831, 5.964], [6.423, 3.971, 11.974], [8.735, 1.183, 9.9], [8.08, 2.36, 7.67], [4.383, 6.44, 10.452], [9.814, 5.973, 11.403], [8.123, 7.616, 15.677], [10.437, 7.407, 7.428], [7.501, 1.523, 12.183], [5.292, 5.45, 5.896], [2.692, 6.386, 6.247], [3.057, 1.433, 9.045], [8.342, 5.941, 8.856], [5.644, 6.389, 11.469], [9.693, 5.777, 9.781], [0.071, 2.704, 6.588], [8.96, 0.892, 5.611], [1.993, 4.246, 9.753], [0.876, 0.672, 12.834], [0.584, 5.056, 11.849], [10.262, 8.94, 11.359], [9.948, 10.167, 6.079], [8.339, 5.241, 7.415], [8.464, 3.611, 5.397], [7.486, 1.574, 8.957], [10.42, 8.804, 9.751], [0.474, 0.371, 14.378], [4.886, 1.934, 12.2], [4.161, 2.634, 6.581], [5.199, 0.071, 7.73], [8.218, 5.172, 5.796], [0.951, 0.298, 6.077], [2.693, 2.35, 5.909], [10.4, 7.28, 5.797], [2.547, 5.174, 7.34], [3.906, 0.121, 8.708], [10.194, 7.45, 11.935], [8.208, 7.57, 8.696], [5.4, 6.366, 7.263], [3.919, 6.022, 5.213], [6.625, 0.3, 8.438], [1.715, 1.569, 8.238], [2.97, 1.832, 10.526], [4.995, 1.237, 6.604], [9.597, 8.398, 8.427], [3.162, 4.442, 8.668], [3.12, 7.67, 7.141], [1.366, 6.71, 5.395], [6.907, 5.356, 11.336], [2.554, 4.126, 15.89], [1.852, 9.696, 24.783], [1.853, 6.198, 24.787], [0.472, 1.165, 16.439], [2.994, 4.613, 20.741], [1.85, 2.695, 24.783], [4.422, 7.881, 20.65], [0.038, 6.453, 21.034], [3.046, 0.892, 20.879], [7.385, 7.744, 18.579], [7.426, 3.896, 16.13], [2.816, 2.729, 21.32], [1.066, 8.462, 18.485], [4.257, 4.448, 22.774], [2.856, 6.524, 21.437], [9.507, 4.453, 22.772], [3.003, 7.946, 24.359], [5.842, 6.374, 21.107], [4.408, 1.012, 19.455], [9.51, 7.946, 22.774], [1.466, 0.887, 19.608], [2.999, 0.946, 24.356], [6.778, 0.948, 22.97], [6.171, 7.604, 17.113], [0.417, 9.696, 23.254], [5.668, 6.197, 23.258], [2.998, 7.985, 17.474], [1.439, 7.809, 20.499], [9.504, 0.952, 22.771], [1.532, 4.448, 22.969], [9.543, 9.7, 24.722], [9.541, 2.7, 24.723], [6.359, 5.614, 17.028], [9.545, 6.198, 24.729], [3.763, 8.482, 13.203], [10.068, 8.805, 16.054], [0.972, 10.408, 18.021], [10.044, 4.296, 20.135], [6.782, 4.449, 22.968], [4.854, 8.693, 18.409], [8.191, 5.242, 20.226], [1.424, 4.733, 19.636], [4.253, 0.947, 22.773], [7.104, 6.197, 24.786], [4.294, 9.698, 24.731], [6.721, 3.77, 18.224], [6.365, 4.399, 20.222], [8.249, 0.948, 24.355], [4.317, 7.192, 16.325], [4.294, 6.195, 24.727], [8.253, 7.947, 24.358], [1.537, 7.947, 22.967], [3.0, 4.445, 24.357], [7.101, 2.7, 24.785], [6.784, 7.946, 22.969], [5.664, 2.699, 23.257], [7.103, 9.696, 24.784], [6.635, 0.816, 20.385], [9.778, 3.614, 18.357], [5.665, 9.696, 23.258], [6.708, 0.49, 18.425], [5.596, 9.555, 21.134], [0.414, 2.698, 23.254], [5.903, 2.664, 21.156], [8.251, 4.448, 24.357], [1.528, 0.947, 22.967], [9.767, 0.806, 20.56], [0.416, 6.198, 23.258], [0.063, 2.635, 21.179], [4.879, 0.142, 17.738], [4.259, 7.953, 22.776], [4.291, 2.697, 24.726], [8.917, 9.793, 11.711], [4.529, 4.649, 19.563], [8.224, 7.669, 20.669], [8.142, 10.086, 20.862], [0.282, 9.487, 21.139], [7.73, 0.302, 15.443], [6.56, 0.147, 15.779], [9.089, 8.234, 15.876], [3.101, 7.152, 19.211], [2.08, 8.089, 14.747], [6.053, 9.448, 16.099], [8.209, 2.069, 20.043], [1.713, 6.085, 16.793], [8.5, 2.094, 17.466], [6.844, 4.433, 17.088], [0.12, 1.388, 15.23], [9.634, 0.234, 18.585], [9.995, 2.359, 14.856], [2.146, 5.094, 16.351], [2.921, 10.024, 17.171], [5.69, 1.095, 16.004], [2.938, 8.28, 13.985], [2.914, 9.27, 20.855]]}, "structure_after_r2SCAN": {"cell_angstrom": [10.5, 10.5, 30.0], "elements": "O Si O Si O O O Si Si Si Si O O O O O O O Si O O O O O O O O Si Si O O O Si Si Si Si O O O O O Si O Si Si O O Si O O O Si Si Si O O Si O O O O O O O O O O Si Si O O Si O O O O Hf O Hf O Hf O O O O O O O Hf O O O O Hf O Hf Hf Hf Hf Hf O O O O O O O O Hf Hf O O O O O O O O Hf Hf O O Hf O Hf O O Hf O Hf O Hf O O Hf O Hf O Hf Hf O Hf O O O O La O O O C C O O O O O La C C O O C O O C O", "tags": "11100011011101111000110011011101001011001111000111100000000100000100000112211211111112122112122122112222121111211122211212222222211211212212112211111111111111111111111", "positions_angstrom": [[8.353, 5.726, 11.998], [3.344, 2.217, 12.121], [6.432, 2.337, 9.943], [8.991, 2.382, 6.316], [5.299, 9.043, 7.215], [9.316, 6.219, 5.23], [2.363, 1.339, 13.009], [8.913, 0.88, 11.49], [4.609, 7.704, 7.798], [2.09, 4.829, 11.297], [6.356, 2.405, 11.607], [1.117, 9.732, 11.936], [9.418, 9.768, 7.577], [10.342, 1.465, 11.976], [7.159, 5.286, 9.72], [2.924, 6.243, 11.184], [4.388, 5.136, 9.428], [3.86, 3.095, 8.103], [1.38, 1.75, 6.675], [6.755, 5.609, 5.222], [2.963, 3.788, 12.169], [4.505, 7.687, 9.42], [10.026, 8.776, 5.229], [5.055, 3.831, 5.964], [6.468, 3.959, 11.964], [8.771, 1.154, 9.873], [8.08, 2.36, 7.67], [4.377, 6.425, 10.458], [9.841, 5.956, 11.386], [7.348, 6.993, 15.434], [10.437, 7.407, 7.428], [7.582, 1.513, 12.152], [5.292, 5.45, 5.896], [2.692, 6.386, 6.247], [3.028, 1.397, 9.098], [8.342, 5.941, 8.856], [5.644, 6.375, 11.454], [9.7, 5.758, 9.754], [0.071, 2.704, 6.588], [8.96, 0.892, 5.611], [2.002, 4.212, 9.745], [0.93, 0.591, 12.858], [0.58, 4.998, 11.82], [10.352, 8.926, 11.335], [9.948, 10.167, 6.079], [8.339, 5.241, 7.415], [8.464, 3.611, 5.397], [7.504, 1.563, 8.977], [10.468, 8.781, 9.71], [0.421, 0.102, 14.301], [4.919, 1.915, 12.173], [4.161, 2.634, 6.581], [5.199, 0.071, 7.73], [8.218, 5.172, 5.796], [0.951, 0.298, 6.077], [2.693, 2.35, 5.909], [10.4, 7.28, 5.797], [2.547, 5.174, 7.34], [3.906, 0.121, 8.708], [10.27, 7.424, 11.869], [8.208, 7.57, 8.696], [5.4, 6.366, 7.263], [3.919, 6.022, 5.213], [6.625, 0.3, 8.438], [1.715, 1.569, 8.238], [2.936, 1.756, 10.582], [4.995, 1.237, 6.604], [9.597, 8.398, 8.427], [3.162, 4.442, 8.668], [3.12, 7.67, 7.141], [1.366, 6.71, 5.395], [6.917, 5.355, 11.341], [1.515, 3.119, 16.756], [1.046, 9.032, 24.642], [1.047, 5.534, 24.646], [-0.324, 0.677, 16.321], [2.184, 3.937, 20.641], [1.044, 2.031, 24.643], [3.611, 7.235, 20.539], [-0.788, 5.787, 20.866], [2.249, 0.224, 20.773], [6.705, 7.192, 18.325], [6.553, 3.264, 15.982], [1.992, 2.054, 21.206], [0.279, 7.844, 18.328], [3.451, 3.784, 22.633], [2.028, 5.867, 21.289], [8.7, 3.789, 22.632], [2.196, 7.282, 24.218], [5.034, 5.724, 20.948], [3.594, 0.33, 19.326], [8.704, 7.282, 22.633], [0.664, 0.213, 19.49], [2.193, 0.282, 24.215], [5.971, 0.284, 22.829], [5.4, 7.022, 16.973], [-0.39, 9.032, 23.113], [4.861, 5.533, 23.117], [2.196, 7.332, 17.359], [0.626, 7.161, 20.365], [8.697, 0.288, 22.63], [0.726, 3.784, 22.828], [8.737, 9.036, 24.581], [8.735, 2.036, 24.582], [5.561, 5.017, 16.898], [8.738, 5.534, 24.588], [3.452, 8.031, 13.623], [9.198, 8.323, 15.858], [0.186, 9.785, 17.887], [9.235, 3.692, 20.034], [5.975, 3.785, 22.827], [4.068, 8.051, 18.252], [7.365, 4.61, 20.068], [0.63, 4.085, 19.487], [3.447, 0.283, 22.632], [6.298, 5.533, 24.646], [3.488, 9.034, 24.59], [5.899, 3.169, 18.091], [5.541, 3.769, 20.121], [7.442, 0.284, 24.214], [3.494, 6.593, 16.137], [3.488, 5.531, 24.586], [7.447, 7.283, 24.217], [0.73, 7.283, 22.827], [2.193, 3.781, 24.217], [6.294, 2.035, 24.644], [5.978, 7.282, 22.828], [4.857, 2.035, 23.116], [6.296, 9.032, 24.643], [5.817, 0.173, 20.236], [8.969, 3.037, 18.228], [4.858, 9.032, 23.118], [5.879, -0.098, 18.247], [4.796, 8.897, 20.978], [-0.392, 2.034, 23.114], [5.108, 2.007, 21.014], [7.445, 3.784, 24.216], [0.722, 0.283, 22.826], [8.969, 0.159, 20.423], [-0.39, 5.534, 23.117], [-0.756, 1.993, 21.025], [4.051, -0.499, 17.602], [3.453, 7.289, 22.636], [3.484, 2.033, 24.585], [8.994, 9.762, 11.666], [3.705, 3.948, 19.442], [7.415, 7.038, 20.536], [7.334, 9.454, 20.691], [-0.547, 8.818, 20.977], [6.796, -0.18, 15.076], [5.68, -0.428, 15.547], [8.261, 7.678, 15.681], [2.316, 6.506, 19.078], [1.394, 7.515, 14.595], [5.319, 8.851, 15.958], [7.403, 1.416, 19.865], [0.849, 5.36, 16.854], [7.664, 1.48, 17.406], [6.012, 3.819, 16.96], [-0.197, 1.07, 15.136], [8.848, -0.38, 18.404], [9.933, 2.109, 14.641], [1.175, 4.223, 16.874], [2.109, 9.377, 17.006], [4.742, 0.445, 15.792], [2.493, 7.744, 14.207], [2.092, 8.606, 20.748]]}, "run_times": ["melt and quench of 2 cells with the learned potential PET-MAD, 64 runs (167 atoms): 2,798 to 6,594 s each on 4 vCPUs (AMD EPYC, Intel Xeon).", "r²SCAN relaxation, 121 runs (167 atoms): 194 to 1,022 s each on 16 vCPUs (AMD EPYC, Intel Xeon).", "HSE06 single point, 4 runs (167 atoms): 457 to 934 s each on 16 vCPUs (AMD EPYC, Intel Xeon)."]}